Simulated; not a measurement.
{"formula": "Tl3YSb2Te6", "space_group": "C2/m", "property": "Mössbauer parameters", "of": {"nucleus": "121Sb"}, "method": {"name": "r²SCAN+rVV10", "program": "dft", "known_error": "In our tests its isomer shifts missed 16 measured ones by 0.5 mm/s on average, and its quadrupole couplings missed 83 measured ones of various elements, three of them Sb's, by 10% in the median."}, "notes": ["The parameters are for atoms at rest. Velocities are for the γ ray of 37.13 keV. The coupling is eQVzz, for the ground level's tabulated quadrupole moment Q of −543 mb (Stone, IAEA, INDC(NDS)-0833, 2021).", "The isomer shift is against InSb, from the density at the nucleus by a straight line that is fitted to the measured shifts of 16 sites. In our tests that line put InSb itself at +0.47 mm/s, and not at zero. How well it ranks similar crystals hasn't been tested.", "Spin–orbit coupling is left out, which can move the gradients at and beside Tl, Sb and Te. In our tests it moved some heavy elements' by next to nothing, and Bi's in Bi₂Se₃ by over half.", "The remaining notes are on the crystal's structure and ground state.", "Without spin–orbit coupling, a narrow gap in r²SCAN+rVV10 of a compound of Sb, Te, Hg or Tl can be too wide as well as too narrow.", "With spin–orbit coupling a gap in r²SCAN+rVV10 is usually too narrow, so it needn't be nearer the real one than the gap without."], "structure": {"cell": {"a": 7.69, "b": 13.317, "c": 8.312, "beta": 107.94}, "sites": [["Tl", "2a", 0, 0, 0], ["Tl", "4g", 0, 0.3358, 0], ["Y", "2d", 0, 0.5, 0.5], ["Sb", "4h", 0, 0.1665, 0.5], ["Te", "4i", 0.2368, 0, 0.7145], ["Te", "8j", 0.2401, 0.3329, 0.7178]], "relaxed_in": "r²SCAN+rVV10", "starting_structure": "a calculated one from the Alexandria database"}, "values": {"sites": {"Sb": {"isomer_shift_mm_per_s": -6.71, "quadrupole_coupling_mm_per_s": 1.07, "Vzz_1e21_V_per_m2": -2.45, "asymmetry": 0.15, "Vzz_axis": "at 55° to its shortest bond (to Te)"}}}, "ground_state": {"method": "r²SCAN+rVV10", "program": "dft", "energy_above_hull_meV_per_atom": 5, "magnetic_order": "none"}, "notes_on_the_results": {"notes": ["By Löwdin's projections, Sb's valence shell holds 1.94 s and 2.64 p electrons, of which the p orbital along the axis of Vzz holds 0.89 electrons, and the two across it 0.88 each on average. These counts move charge from anions to cations, so they compare only between sites with like neighbours, and to about 0.03 electron. In our tests an imbalance of under 0.2 electron followed the gradient poorly. In a few test crystals an s electron was worth about −19 mm/s of shift, and a p electron +1."]}, "run_times": {"this_property": ["r²SCAN+rVV10 single point with electric field gradients (12 atoms, 100 k-points): 11 s on 16 vCPUs (Intel Xeon).", "r²SCAN+rVV10 single point (12 atoms, 100 k-points): 21 s on 16 vCPUs (Intel Xeon).", "Together these used 8.5 vCPU-minutes."]}}